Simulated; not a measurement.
{"reaction": "BiHMe2 → BiMe2 + H", "what": "Loss of H from hydridodimethylbismuth as a radical, in the gas", "ligands": {"Me": "methyl"}, "about": "Each species is calculated as one uncharged molecule in vacuum, in its lowest form found, whatever its form in a real solid, liquid or vapour. Molecules are chosen to fill series, and some have never been made.", "series": ["Loss of H from MHMe2 as a radical, in the gas", "Loss of X from BiMe2X as a radical, in the gas", "Loss of H from BiHZ2 as a radical, in the gas"], "method": {"program": "The DFT code, in Gaussian basis sets, with all electrons and scalar relativity (X2C).", "structures": "Shapes, conformers and spins were searched with the learned potential OrbMol-v2. The lowest few of each spin were then relaxed in PBE0-D3(BJ), which also gave the harmonic vibrations. That used x2c-TZVPPall on C and H, and the energies' basis on other atoms.", "energies": "Single points on those structures, each with a search for lower electronic states, in x2c-TZVPPall (quadruple zeta from K on) with added diffuse functions, and with no counterpoise correction. Open shells are unrestricted, and so is a singlet where that lowers it. Each species has the spin that is lowest in ωB97M-V, which is the main method. ωB97M(2) is a double hybrid.", "CCSD(T)": "On restricted Hartree–Fock orbitals, in x2c-TZVPPall, plus MP2's change on going to x2c-QZVPPall with added diffuse functions. Hf to Hg instead have cc-pwCVTZ-PP and cc-pwCVQZ-PP, with core potentials. The valence is correlated, with any shells just under it, and the rest is frozen. It isn't extrapolated to a complete basis.", "thermal_terms": "An ideal gas at 1 bar, of rigid rotors with PBE0-D3(BJ)'s unscaled harmonic vibrations. The entropy of modes under about 100 cm⁻¹ is damped by Grimme's formula. Only one conformer counts, so entropies and free energies of floppy molecules are rough. All the methods share these terms, and the spin–orbit shift.", "charges_and_bond_orders": "Intrinsic charges and spin populations come from the DFT code's own form of intrinsic atomic orbitals, and bond orders are Wiberg–Mayer indices in similar orbitals.", "spin_orbit_coupling": "Its shift is that of self-consistent two-component PBE0, in a triple-zeta basis with spin–orbit core potentials on heavy atoms. A light degenerate radical has its first-order lowering instead, and a free F, Cl or Br atom has its hydride's shift plus that lowering (an atom's from the DFT code's built-in PBE atom)."}, "check_against_measurements": "This reaction counts as unchecked, as the check had too few cases like it. On 36 measured main-group bond enthalpies (nearly all to H, halogens or alkyls, and none of them to Ga or In), ωB97M-V is off by a mean of 10 kJ/mol (3.1%), and passes the marks that were set beforehand.", "check_of_the_search": "Of 139 random reactions that were searched again, with 2.5 times the effort and other random starts, 0 of 263 species and 2 of 32 saddles came out over 4 kJ/mol lower. The largest fall in a barrier was 41 kJ/mol (13%). The reaction enthalpies moved by a mean of 0.1 kJ/mol (0.04%). That leaves out 1 whose repeat hadn't ended.", "products_less_reactants": {"enthalpy_at_298_K_kJ_per_mol": {"ωB97M-V": 245.5, "PBE0-D3(BJ)": 240.3, "r²SCAN-D4": 241.9, "ωB97M(2)": 247.6, "CCSD(T)": 248.7}, "agreement": "The 5 values agree on its sign. They span 8 kJ/mol, or 3% of ωB97M-V's.", "its_parts_kJ_per_mol": {"ωB97M-V electronic energy": 267.7, "spin–orbit shift": -8.6, "PBE0-D3(BJ) zero-point energy": -19.0, "heating to 298 K": 5.4}, "PBE0-D3(BJ)_entropy_at_298_K_J_per_mol_K": 111, "ωB97M-V_Gibbs_energy_at_1_bar_kJ_per_mol": {"298 K": 212, "500 K": 190, "700 K": 166}, "D3(BJ)_dispersion's_part_of_PBE0's_value_kJ_per_mol": 1.9}, "the_broken_bond_in_PBE0-D3(BJ)": {"ligand": "H", "distances_Å": {"Bi–H": 1.794}, "bond_order": 0.96, "relaxed_force_constant_N_per_m": 190, "ligand's_intrinsic_charge_e": -0.13, "ligand's_Bader_charge_e": -0.31, "electronic_energy_to_part_the_unrelaxed_fragments_kJ_per_mol": 263, "their_relaxation_afterwards_kJ_per_mol": {"the rest": -1, "the ligand": 0}}, "ceilings_on_the_rate": {"method": "A rough ceiling, as no path was searched: the equilibrium constant, times the rate at which the two products would rejoin if every collision of hard spheres 5 Å across did so, and at most kT/h. A barrier to rejoining, a change of spin or the need to line up makes the real rate lower, perhaps by powers of ten. It's the forward rate alone, in the high-pressure limit, so a small molecule at a reactor's pressure can be far slower, and a surface far faster. The rates aren't checked against measurements, and an error of 10 kJ/mol changes one 8-fold at 300 °C. The methods share their entropies, whose error can be tenfold too, and isn't in the spread.", "200 °C": {"log10_of_the_rate_per_s": {"ωB97M-V": -10.7, "PBE0-D3(BJ)": -10.1, "r²SCAN-D4": -10.3, "ωB97M(2)": -10.9, "CCSD(T)": -11.0}, "spread_across_methods_in_powers_of_ten": 0.9, "in_ωB97M-V": {"set_by": "the products' parting", "ΔH_kJ_per_mol": 247, "log10_of_the_prefactor_of_exp(−ΔH/RT)_per_s": 16.6}}, "300 °C": {"log10_of_the_rate_per_s": {"ωB97M-V": -6.0, "PBE0-D3(BJ)": -5.5, "r²SCAN-D4": -5.6, "ωB97M(2)": -6.2, "CCSD(T)": -6.3}, "spread_across_methods_in_powers_of_ten": 0.8, "in_ωB97M-V": {"set_by": "the products' parting", "ΔH_kJ_per_mol": 248, "log10_of_the_prefactor_of_exp(−ΔH/RT)_per_s": 16.6}}, "400 °C": {"log10_of_the_rate_per_s": {"ωB97M-V": -2.7, "PBE0-D3(BJ)": -2.2, "r²SCAN-D4": -2.4, "ωB97M(2)": -2.8, "CCSD(T)": -2.9}, "spread_across_methods_in_powers_of_ten": 0.7, "in_ωB97M-V": {"set_by": "the products' parting", "ΔH_kJ_per_mol": 248, "log10_of_the_prefactor_of_exp(−ΔH/RT)_per_s": 16.6}}}, "species": [{"species": "BiHMe2", "name": "hydridodimethylbismuth", "formula": "C2H7Bi", "spin": "singlet", "starts_relaxed": {"by the learned potential": 16, "by DFT, until clearly higher": 1}, "in_PBE0-D3(BJ)": {"bonds_to_the_centre": [{"ligand": "H", "count": 1, "distances_Å": {"Bi–H": 1.794}, "bond_order": 0.96, "relaxed_force_constant_N_per_m": 190, "ligand's_intrinsic_charge_e": -0.13}, {"ligand": "Me", "count": 2, "distances_Å": {"Bi–C": 2.252}, "bond_order": 0.96, "relaxed_force_constant_N_per_m": 182, "ligand's_intrinsic_charge_e": -0.23}], "angles_degrees": {"C–Bi–C": [93], "C–Bi–H": [93]}, "centre's_charge_e": {"intrinsic": 0.58, "Bader": 0.91}, "dipole_moment_D": 0.67, "highest_filled_level_eV": -6.83, "orbital_gap_eV": 6.44, "zero_point_energy_kJ_per_mol": 205.1, "entropy_at_298_K_J_per_mol_K": 336, "strongest_harmonic_infrared_bands_[cm⁻¹,km/mol]": [[478, 51], [796, 39], [810, 16], [1795, 289], [3068, 30]], "atoms_Å": "Bi 0.000 0.000 0.000; H -1.164 -1.092 -0.819; C 0.215 -1.383 1.764; H 0.747 -0.854 2.554; H -0.770 -1.683 2.116; H 0.786 -2.260 1.466; C -1.643 1.196 0.970; H -1.200 1.847 1.721; H -2.358 0.522 1.437; H -2.142 1.801 0.214"}}, {"species": "BiMe2", "name": "dimethylbismuth", "formula": "C2H6Bi", "spin": "doublet", "⟨S²⟩_in_ωB97M-V": 0.753, "starts_relaxed": {"by the learned potential": 16, "by DFT, until clearly higher": 1}, "in_PBE0-D3(BJ)": {"bonds_to_the_centre": [{"ligand": "Me", "count": 2, "distances_Å": {"Bi–C": 2.253}, "bond_order": 0.97, "relaxed_force_constant_N_per_m": 180, "ligand's_intrinsic_charge_e": -0.23}], "angles_degrees": {"C–Bi–C": [92]}, "centre's_charge_e": {"intrinsic": 0.46, "Bader": 0.62}, "centre's_intrinsic_spin_population": 1.03, "dipole_moment_D": 0.12, "highest_filled_level_eV": -5.34, "orbital_gap_eV": 3.03, "zero_point_energy_kJ_per_mol": 186.1, "entropy_at_298_K_J_per_mol_K": 333, "strongest_harmonic_infrared_bands_[cm⁻¹,km/mol]": [[478, 44], [803, 18], [1453, 11], [3060, 27], [3169, 14]], "atoms_Å": "Bi 0.000 0.000 0.000; C 0.480 -0.952 -1.985; H -0.381 -0.852 -2.646; H 0.712 -2.006 -1.841; H 1.336 -0.442 -2.425; C -0.292 2.024 -0.948; H -1.078 1.960 -1.699; H 0.639 2.332 -1.423; H -0.571 2.747 -0.183"}}, {"species": "H", "name": "hydrogen atom", "formula": "H", "smiles": "[H]", "spin": "doublet", "⟨S²⟩_in_ωB97M-V": 0.75}], "run_times": ["search over shapes, conformers and spins, with the learned potential OrbMol-v2, 2 runs (9 to 10 atoms): 22 to 30 s each on 4 vCPUs (AMD EPYC).", "PBE0-D3(BJ) relaxations and vibrations, in the DFT code, 3 runs (1 to 10 atoms): 4 to 160 s each on 4 vCPUs (AMD EPYC, Intel Xeon).", "single points in four functionals, with PBE0's charges and bond orders, in the DFT code, 3 runs (1 to 10 atoms): 7 to 86 s each on 4 vCPUs (AMD EPYC, Intel Xeon).", "PBE0 single points without and with spin–orbit coupling, in the DFT code, 3 runs (1 to 10 atoms): 3 to 11 s each on 4 vCPUs (AMD EPYC).", "CCSD(T) in a triple-zeta basis, and MP2 in a quadruple-zeta one, in the DFT code, 2 runs (9 to 10 atoms): 21 to 61 s each on 16 vCPUs (AMD EPYC).", "CCSD(T) in a triple-zeta basis, and MP2 in a quadruple-zeta one, in the DFT code (1 atoms): 2 s on 4 vCPUs (AMD EPYC).", "PBE0-D3(BJ) single points of the two unrelaxed fragments, in the DFT code (9 atoms): 9 s on 4 vCPUs (AMD EPYC)."]}